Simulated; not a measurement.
{"series": "cyclo[CCCH2CHCCHCH2CH]*, on the clean faces of conductors", "what_changes": "the face", "about": "These values are gathered from the members' own records, and the series may have further members that aren't given here. A pair of members is compared in the methods that have both. The methods disagree on it if two put it in opposite orders, each by more than any stated margin, and it's otherwise too close to tell if one is within that margin. Signs are counted likewise. A percentage is null where the mean size is within the margin. Agreement between methods doesn't show that they're right.", "quantities": [{"quantity": "the energy of 8 CH4(g) → cyclo[CCCH2CHCCHCH2CH]* + 12.5 H2(g), in eV", "methods_and_checks": ["Plane-wave PAW DFT. rev-vdW-DF2 made the structures and vibrations, from starts that learned potentials proposed, and r²SCAN+rVV10, optB88-vdW and RPBE are single points on those structures. optB88-vdW is close kin to rev-vdW-DF2, so their agreement shows little, and RPBE has no dispersion, so it binds large fragments too weakly. A star marks what is adsorbed. Each fragment is alone in its cell on a clean face, where a film that grows is crowded and rough. Energies are electronic, with no zero-point energy unless they say so. Against 9 binding energies of H, O and small molecules on Ru, Rh and Ir, derived from measurements, the mean absolute error was 0.33 eV (29% of the mean size) in rev-vdW-DF2, 0.49 (43%) in r²SCAN+rVV10, 0.33 (29%) in optB88-vdW and 0.29 (25%) in RPBE. In rev-vdW-DF2, all of them were too strong. RPBE's error is mostly that of NH₃ and two alkanes, which it binds too weakly or not at all. In rev-vdW-DF2, 7 differences between them of over 0.2 eV (0.61 on average) were 25% off, and 100% had the right sign. So rev-vdW-DF2 missed our pass mark (0.2 eV and 25%, with differences under 50% off and 85% right in sign). Trends between faces are barely tested. No measured case had a halogen, a precursor or a large ligand, or was on Mo or a compound."], "members": [{"member": "Ir(111)", "rev-vdW-DF2": 7.1, "r²SCAN+rVV10": 7.92, "optB88-vdW": 7.36, "RPBE": 10.19}, {"member": "Pt(111)", "rev-vdW-DF2": 7.86, "r²SCAN+rVV10": 8.52, "optB88-vdW": 8.1, "RPBE": 11.01}], "agreement": {"margin": 0.05, "all methods but RPBE": {"on_each_member's_sign": {"agree": 2, "disagree": 0}, "on_each_pair's_order": {"agree": 1, "disagree": 0}}, "all methods": {"on_each_member's_sign": {"agree": 2, "disagree": 0}, "on_each_pair's_order": {"agree": 1, "disagree": 0}}, "r²SCAN+rVV10 against rev-vdW-DF2": {"on_each_member's_sign": {"agree": 2, "disagree": 0}, "on_each_pair's_order": {"agree": 1, "disagree": 0}, "mean_difference": 0.74, "mean_absolute_difference_as_percent_of_the_mean_size": 9.9, "mean_absolute_difference_in_changes_between_members_as_percent_of_their_mean_size": 21.1}, "optB88-vdW against rev-vdW-DF2": {"on_each_member's_sign": {"agree": 2, "disagree": 0}, "on_each_pair's_order": {"agree": 1, "disagree": 0}, "mean_difference": 0.25, "mean_absolute_difference_as_percent_of_the_mean_size": 3.3, "mean_absolute_difference_in_changes_between_members_as_percent_of_their_mean_size": 2.6}, "RPBE against rev-vdW-DF2": {"on_each_member's_sign": {"agree": 2, "disagree": 0}, "on_each_pair's_order": {"agree": 1, "disagree": 0}, "mean_difference": 3.12, "mean_absolute_difference_as_percent_of_the_mean_size": 41.7, "mean_absolute_difference_in_changes_between_members_as_percent_of_their_mean_size": 7.9}}}]}